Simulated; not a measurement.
{"formula": "Ti6CN", "space_group": "C2/m", "property": "orbital make-up of the electronic states", "method": {"name": "r²SCAN, with Löwdin's projections of the states", "program": "our DFT code", "known_error": "In our tests on 61 crystals, our DFT code and VASP agreed within 0.05 eV on a centre and 1 point on a share nine times in ten, but another choice of orbitals often changes a share by 10 to 60% of itself, and typically moves a centre by 0.1 eV, or by 0.3 for an early metal's d and 0.7 for a metal's p."}, "notes": ["Our DFT code projects the states on free atoms' orbitals, made orthogonal by Löwdin's method, and our own script averages over energy, so counts and shares are approximate.", "A shell's centre is the mean energy of the middle 80% of its filled states, over all its element's atoms, and its marks are the means around their 10% and 90% points. Its count includes its share of the bonds, so a formally empty shell has one too.", "What a shell has below the lowest energy that is counted, as in the 2s bands of N, O and F, is left out, so its count can be short.", "Energies are from the Fermi level, and states are counted down to −12 eV. A shell may have gaps between its marks, so its centre is a mean and needn't be a level. Weight in a distant band can pull a mark far out, and the centre too.", "Densities of states are of both spins, and are converged to about 5%, except beside narrow peaks and in dips. Those at the Fermi level are averaged over about 0.1 eV, so beside a steep edge they take in its tail.", "The rest of the states lies in shells that aren't named, such as most elements' outer s, or in no orbital, as between the atoms. Most metals' empty p shells aren't projected on, so their neighbours' counts and shares take in part of that weight."], "structure": {"cell": {"a": 5.139, "b": 9.005, "c": 5.132, "beta": 106.57}, "sites": [["Ti", "4i", 0.251, 0, 0.7476], ["Ti", "8j", 0.2461, 0.3431, 0.7492], ["C", "2a", 0, 0, 0], ["N", "2d", 0, 0.5, 0.5]], "relaxed_in": "r²SCAN", "starting_structure": "a calculated one from the Alexandria database"}, "values": {"filled_shells": {"Ti 3d": {"electrons_per_atom": 2.8, "centre_eV": -1.55, "lower_mark_eV": -4.8, "upper_mark_eV": -0.3}, "C 2p": {"electrons_per_atom": 3.4, "centre_eV": -3.61, "lower_mark_eV": -4.9, "upper_mark_eV": -2.1}, "N 2p": {"electrons_per_atom": 4.2, "centre_eV": -5.33, "lower_mark_eV": -5.8, "upper_mark_eV": -3.3}}, "states_at_the_fermi_level_per_eV_per_atom": 0.66, "mean_states_per_eV_per_atom_in_ranges_from_the_fermi_level": {"−1.5 to 0 eV": 1.05, "−0.3 to 0 eV": 0.84, "0 to 0.3 eV": 0.66, "0 to 1.5 eV": 0.94}, "shares_at_the_fermi_level_percent": {"Ti 3d": 91, "C 2p": 1, "N 2p": 1, "the rest": 7}, "states_at_the_fermi_level_per_eV_per_atom_of_its_element": {"Ti 3d": 0.8, "C 2p": 0.079, "N 2p": 0.047}}, "ground_state": {"method": "r²SCAN", "program": "our DFT code", "energy_above_hull_meV_per_atom": 60, "magnetic_order": "none"}, "notes_on_the_results": {"notes": ["Within 1.5 eV of the Fermi level the density of states, per eV and atom and averaged over about 0.1 eV, is highest (1.56) at −1.00 eV. It stays above half of that from −1.53 to −0.12 eV, which reaches beyond those 1.5 eV. Within 1.5 eV of the Fermi level it is lowest (0.55) at +0.40 eV."]}, "run_times": {"this_property": ["Our DFT code, r²SCAN single point with density of states (8 atoms, 448 k-points, 3,150-point k-mesh for the density of states): 24 s on 16 vCPUs (AMD EPYC)."]}}